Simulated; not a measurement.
{"formula": "WFe5Al4", "space_group": "P4/mmm", "property": "Bader charges", "method": {"name": "r²SCAN, with Bader's analysis of the density", "program": "our DFT code", "known_error": "In our tests on over 100 crystals, our DFT code's and VASP's mean charges of an element differed by 0.01 e in the median, and by about 0.3 e at most, in perchlorates, where our DFT code's match a calculation with all the electrons."}, "notes": ["Sites are numbered by element in the order of the structure's list, and are given only where an element's atoms differ by 0.05 e or more.", "A Bader charge is not an oxidation state: in a salt it's usually smaller, and in an alloy it also counts how the atoms share the space.", "Our own script averages the atoms' charges, and gives any maximum of the density on a bond between two like atoms of a non-metal or metalloid to those atoms.", "Electrons between the atoms, as in an electride, count as an atom's unless the density has a maximum there.", "The values leave out spin–orbit coupling.", "The remaining notes are on the crystal's structure and ground state.", "r²SCAN puts the magnetic metals Cr, Fe and Co too low in energy beside many of their compounds, so one that has been made can seem unstable, most of all where that element is among its competing phases.", "r²SCAN can give a metal moments that are too large, or that the real one lacks, and can choose the wrong order."], "structure": {"cell": {"a": 2.976, "c": 14.315}, "sites": [["W", "1a", 0, 0, 0], ["Fe", "1d", 0.5, 0.5, 0.5], ["Fe", "2h", 0.5, 0.5, 0.1062], ["Fe", "2h", 0.5, 0.5, 0.3063], ["Al", "2g", 0, 0, 0.2058], ["Al", "2g", 0, 0, 0.4022]], "relaxed_in": "r²SCAN", "starting_structure": "a calculated one from the Alexandria database"}, "values": {"mean_charges_e": {"W": 0.13, "Fe": -1.22, "Al": 1.49}, "charges_of_unlike_sites_e": {"Fe1": -1.5, "Fe2": -0.73, "Fe3": -1.58, "Al1": 1.43, "Al2": 1.55}, "mean_basin_volumes_Å3": {"W": 15.9, "Fe": 16.4, "Al": 7.3}}, "ground_state": {"method": "r²SCAN", "program": "our DFT code", "energy_above_hull_meV_per_atom": 83, "magnetic_order": "antiferromagnetic"}, "run_times": {"this_property": ["Our DFT code, r²SCAN single point with Bader charges (20 atoms, 392 k-points, spin-polarised): 74 s on 16 vCPUs (Intel Xeon)."]}}